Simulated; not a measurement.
{"formula": "CsGaCl4", "space_group": "Pnma", "property": "electronic permittivity and Born charges", "method": {"name": "HSE06 perturbation theory, with the ions held, on the structure from r²SCAN+rVV10", "program": "dft", "known_error": "In our tests of HSE06 on 19 crystals without moments, the electronic permittivity was typically 2% from the measured one, and at worst 35% too low."}, "notes": ["The indices and the reflectance, at normal incidence, hold well below the gap and above the vibrations, and the polarisability is by Clausius and Mossotti's relation. A single permittivity is a mean over directions, and the single index and the reflectance follow from the mean electronic permittivity. The principal indices are listed lowest first, and the birefringence is their spread.", "Tensors have x along a and y in the plane of a and b, and a Born tensor is that of the atom at its site's listed position, with a row for each direction of the field. An element's sites are numbered in the structure's order.", "The structure's stability wasn't tested in HSE06.", "The remaining notes are on the crystal's structure and ground state.", "The gap of a halide in r²SCAN+rVV10 is typically 25 to 35% too narrow, by our tests."], "values": {"electronic_permittivity": 2.54, "refractive_index": 1.6, "principal_refractive_indices": [1.592, 1.594, 1.6], "birefringence": 0.008, "reflectance_below_the_gap": 0.053, "electronic_polarisability_Å3_per_formula_unit": 15.3, "electronic_permittivity_tensor": [[2.56, 0, 0], [0, 2.54, 0], [0, 0, 2.53]], "born_charges_e": [{"site": "Cs", "mean": 1.34, "tensor": [[1.42, 0, -0.03], [0, 1.3, 0], [-0.03, 0, 1.32]]}, {"site": "Ga", "mean": 2.45, "tensor": [[2.43, 0, 0.11], [0, 2.47, 0], [-0.05, 0, 2.44]]}, {"site": "Cl1", "mean": -0.93, "tensor": [[-1.11, 0, 0.35], [0, -0.68, 0], [0.44, 0, -1.0]]}, {"site": "Cl2", "mean": -0.93, "tensor": [[-1.32, 0, 0.47], [0, -0.61, 0], [0.45, 0, -0.86]]}, {"site": "Cl3", "mean": -0.97, "tensor": [[-0.71, 0, -0.03], [0, -1.24, 0.41], [0.01, 0.38, -0.95]]}]}, "structure": {"cell": {"a": 11.607, "b": 7.006, "c": 9.259}, "sites": [["Cs", "4c", 0.1796, 0.25, 0.1707], ["Ga", "4c", 0.0741, 0.25, 0.6927], ["Cl", "4c", 0.2262, 0.25, 0.555], ["Cl", "4c", 0.4136, 0.25, 0.9283], ["Cl", "8d", 0.0835, 0.0002, 0.8334]], "relaxed_in": "r²SCAN+rVV10", "starting_structure": "a measured one from the Crystallography Open Database"}, "ground_state": {"method": "r²SCAN+rVV10", "program": "dft", "energy_above_hull_meV_per_atom": 0, "magnetic_order": "none"}, "run_times": {"this_property": ["HSE06 single point (24 atoms, 4 k-points): 11 s on 16 vCPUs (AMD EPYC).", "HSE06 DFPT permittivity and Born charges with their ground state (24 atoms, 4 k-points, further k-points of its own for the field's response): 52 s on 32 vCPUs (Intel Xeon).", "Together these used 31 vCPU-minutes."]}}